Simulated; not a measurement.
{"formula": "TmCd2", "space_group": "P6/mmm", "property": "Bader charges", "method": {"name": "r²SCAN, with Bader's analysis of the density", "program": "our DFT code", "known_error": "In our tests on ten compounds of lanthanides with 4f in the core, our DFT code's charge on the lanthanide was 0.03 to 0.08 e higher than VASP's, and no other element's differed by more."}, "notes": ["A Bader charge is not an oxidation state: in a salt it's usually smaller, and in an alloy it also counts how the atoms share the space.", "Our own script averages the atoms' charges, and gives any maximum of the density on a bond between two like atoms of a non-metal or metalloid to those atoms.", "Electrons between the atoms, as in an electride, count as an atom's unless the density has a maximum there.", "The remaining notes are on the crystal's structure and ground state.", "Tm is calculated as trivalent, with its 4f electrons held in the core, so their moment and levels are left out. Its PAW file is pslibrary's, regenerated with an added f projector that was set by agreement with VASP."], "values": {"mean_charges_e": {"Tm": 1.43, "Cd": -0.71}, "mean_basin_volumes_Å3": {"Tm": 18.4, "Cd": 25.9}}, "structure": {"cell": {"a": 4.872, "c": 3.408}, "sites": [["Tm", "1a", 0, 0, 0], ["Cd", "2d", "1/3", "2/3", 0.5]], "relaxed_in": "r²SCAN", "starting_structure": "a measured one from the Crystallography Open Database"}, "ground_state": {"method": "r²SCAN", "program": "our DFT code", "energy_above_hull_meV_per_atom": 0, "magnetic_order_without_4f_moments": "none"}, "notes_on_the_results": {"notes": ["The remaining notes are on the crystal's structure and ground state.", "The crystal's relaxation began in space group P-3m1 with 3 atoms in the primitive cell, and ended within 0.03 Å of the higher symmetry of space group P6/mmm."]}, "run_times": {"this_property": ["Our DFT code, r²SCAN single point with Bader charges (3 atoms, 3,648 k-points): 16 s on 4 vCPUs (AMD EPYC)."]}}